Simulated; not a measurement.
{"formula": "Mo3Mn3C", "space_group": "Fd-3m", "property": "electric field gradients and quadrupole couplings", "method": {"name": "r²SCAN", "program": "dft", "known_error": "In our tests on 74 crystals, none a known magnet or with a U, 83 quadrupole couplings lay typically 10% from the measured ones, but small ones can be far off, and in four salts with nearly degenerate d orbitals Fe's Mössbauer splittings were mostly 1.6 to 3 times too large."}, "notes": ["The gradients are for atoms at rest. Vzz is the tensor's principal value of largest size. A coupling is the size of eQVzz/h, for the isotope's tabulated quadrupole moment Q (Stone, IAEA, INDC(NDS)-0833, 2021). A site's number counts its element's sites in the structure's order.", "The gradients are those of the magnetic state, whose order, uneven filling of the orbitals or slight distortion can give a site a gradient or an asymmetry that the structure's symmetry forbids. Where it makes a site's atoms differ, the largest is given. An NQR line leaves out the hyperfine field of that order, which would split it.", "The remaining notes are on the crystal's structure and ground state.", "r²SCAN can give a metal moments that are too large, or that the real one lacks, and can choose the wrong order.", "r²SCAN's large moments on Mn made several metals' volumes over 5% too large in our tests."], "caution": "Some of these results are doubtful; see the notes after them.", "values": {"sites": {"Mo": {"Vzz_1e21_V_per_m2": -4.28, "asymmetry": 0.98, "isotope": "95Mo", "quadrupole_coupling_size_MHz": 2.28, "highest_NQR_line_MHz": 0.604}, "Mn1": {"Vzz_1e21_V_per_m2": -2.04, "asymmetry": 0.0, "Vzz_axis": "along ⟨111⟩", "isotope": "55Mn", "quadrupole_coupling_size_MHz": 16.3, "highest_NQR_line_MHz": 4.89}, "Mn2": {"Vzz_1e21_V_per_m2": -1.55, "asymmetry": 0.0, "Vzz_axis": "along ⟨111⟩", "isotope": "55Mn", "quadrupole_coupling_size_MHz": 12.4, "highest_NQR_line_MHz": 3.72}, "C": {"Vzz_1e21_V_per_m2": 0.15, "asymmetry": 0.0}}}, "structure": {"origin_choice": 2, "cell": {"a": 11.318}, "sites": [["Mo", "48f", 0.4372, 0.125, 0.125], ["Mn", "16c", 0, 0, 0], ["Mn", "32e", 0.2089, 0.2089, 0.2089], ["C", "16d", 0.5, 0.5, 0.5]], "relaxed_in": "r²SCAN", "starting_structure": "a calculated one from the Materials Project"}, "ground_state": {"method": "r²SCAN", "program": "dft", "energy_above_hull_meV_per_atom": 11, "magnetic_order": "ferrimagnetic"}, "notes_on_the_results": {"notes": ["By Löwdin's projections, Mn1's d orbitals hold 5.70 electrons, and dxy + dx²−y² − (dxz + dyz)/2 − dz² is −0.06, with z along the axis of Vzz; Mn2's d orbitals hold 5.66 electrons, and dxy + dx²−y² − (dxz + dyz)/2 − dz² is −0.07, with z along the axis of Vzz. These counts move charge from anions to cations, so they compare only between sites with like neighbours, and to about 0.03 electron. A positive imbalance makes Vzz more positive, but uneven p orbitals, which aren't counted, often outweigh it.", "At Mo and C, a coarser mesh of k-points may change the gradient by up to a quarter, or by 0.04 × 10²¹ V/m² where it is small.", "Where the asymmetry is near 1, Vzz's sign and axis say little."]}, "run_times": {"this_property": ["r²SCAN single point with electric field gradients, 2 runs (28 atoms, spin-polarised): 27 s (5×5×5 k-mesh) and 55 s (7×7×7 k-mesh) on 16 vCPUs (AMD EPYC).", "r²SCAN single point (28 atoms, 6×6×6 k-mesh, spin-polarised): 57 s on 16 vCPUs (AMD EPYC).", "Together these used 37 vCPU-minutes."]}}